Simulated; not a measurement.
{"formula": "TaRhSn", "space_group": "F-43m", "property": "spin–orbit splittings at the band edges", "method": {"name": "r²SCAN with spin–orbit coupling", "program": "dft", "known_error": "In our tests on 11 semiconductors with no atom heavier than tellurium, r²SCAN's split-off energies were typically 5% under the measured ones (in Carrier and Wei, arXiv:cond-mat/0403409), while its gaps are usually too narrow, and its spin splittings have had only one test against measurement (Sakano et al., arXiv:1205.3005)."}, "notes": ["The bands, and so the gap, were made self-consistent with spin–orbit coupling, with no atom moved.", "The remaining notes are on the crystal's structure and ground state.", "In an intermetallic compound, boride, carbide or silicide of a transition metal, the gap in r²SCAN can be too wide as well as too narrow.", "With spin–orbit coupling a gap in r²SCAN is usually too narrow, so it needn't be nearer the real one than the gap without."], "structure": {"cell": {"a": 6.155}, "sites": [["Ta", "4a", 0, 0, 0], ["Rh", "4c", 0.25, 0.25, 0.25], ["Sn", "4b", 0.5, 0.5, 0.5]], "relaxed_in": "r²SCAN", "starting_structure": "a calculated one from the Materials Project"}, "values": {"r²SCAN_gap_without_the_coupling_eV": 1.22, "r²SCAN_gap_with_the_coupling_eV": 1.12, "valence_top_at": "Γ", "conduction_bottom_at": "X", "valence_split_off_energy_eV": 0.078, "valence_spin_splitting_meV": 0, "valence_spin_splitting_coefficient_α_eV_Å": "under 0.05", "conduction_spin_splitting_meV": 0, "conduction_spin_splitting_coefficient_α_eV_Å": "under 0.05"}, "ground_state": {"method": "r²SCAN", "program": "dft", "energy_above_hull_meV_per_atom": 0, "magnetic_order": "none"}, "notes_on_the_results": {"notes": ["Without the coupling, the valence edge at Γ is a threefold level. With it, the edge there is twofold, counting spins, and a fourfold level lies 78 meV lower, which is the split-off energy. The coupling has the reverse of its sign in p orbitals, so papers often give this energy a minus sign.", "Without the coupling, the conduction edge isn't a threefold level that lies clear of the other bands, so it gets no split-off energy.", "Spins at the valence edge: the band's two branches lie within 1 meV of each other. Near Γ they have no splitting that is linear in k, or one with a coefficient under 0.05 eV Å.", "Spins at the conduction edge: the band's two branches lie within 1 meV of each other. Near X they have no splitting that is linear in k, or one with a coefficient under 0.05 eV Å."]}, "run_times": {"this_property": ["r²SCAN+SOC single point with band energies (3 atoms, 6×6×6 k-mesh, with a search for the band edges): 26 s on 4 vCPUs (Intel Xeon)."]}}